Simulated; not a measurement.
{"formula": "MnInAlSe4", "space_group": "I-4", "property": "orbital make-up of the electronic states", "method": {"name": "r²SCAN+rVV10, with Löwdin's projections of the states", "program": "our DFT code", "known_error": "In our tests on 61 crystals, our DFT code and VASP agreed within 0.05 eV on a centre and 1 point on a share nine times in ten, but another choice of orbitals often changes a share by 10 to 60% of itself, and typically moves a centre by 0.1 eV, or by 0.3 for an early metal's d and 0.7 for a metal's p."}, "notes": ["Our DFT code projects the states on free atoms' orbitals, made orthogonal by Löwdin's method, and our own script averages over energy, so counts and shares are approximate.", "A shell's centre is the mean energy of the middle 80% of its filled states, over all its element's atoms, and its marks are the means around their 10% and 90% points. Its count includes its share of the bonds, so a formally empty shell has one too.", "The shares of the highest filled and the lowest empty state are means over any states that are degenerate with them. Those within 0.3 eV can differ, since a flatter band nearby can outweigh that state.", "The rest of the states lies in shells that aren't named, such as most elements' outer s, or in no orbital, as between the atoms. Most metals' empty p shells aren't projected on, so their neighbours' counts and shares take in part of that weight.", "These states are calculated without spin–orbit coupling, which would split In 5p and Se 4p.", "The remaining notes are on the crystal's structure and ground state.", "Without a U, the gap in r²SCAN+rVV10 of a compound with moments on an open d shell can be several times too narrow.", "r²SCAN+rVV10 can choose the wrong magnetic order, or give one to a crystal that really has none."], "structure": {"cell": {"a": 5.818, "c": 10.932}, "sites": [["Mn", "2a", 0, 0, 0], ["In", "2b", 0, 0, 0.5], ["Al", "2c", 0, 0.5, 0.25], ["Se", "8g", 0.2473, 0.2433, 0.1401]], "relaxed_in": "r²SCAN+rVV10", "starting_structure": "a calculated one, made by putting other elements into a structure from the Materials Project or the Crystallography Open Database and relaxing it with the learned potential PET-OMat"}, "values": {"filled_shells": {"Mn 3d": {"electrons_per_atom": 5.3, "centre_eV": -2.47, "lower_mark_eV": -3.5, "upper_mark_eV": -0.7}, "In 5s": {"electrons_per_atom": 1.0, "centre_eV": -5.91, "lower_mark_eV": -12.4, "upper_mark_eV": -3.4}, "In 5p": {"electrons_per_atom": 1.6, "centre_eV": null, "lower_mark_eV": null, "upper_mark_eV": -1.3}, "Al 3p": {"electrons_per_atom": 1.7, "centre_eV": null, "lower_mark_eV": null, "upper_mark_eV": -1.6}, "Se 4p": {"electrons_per_atom": 4.7, "centre_eV": -2.26, "lower_mark_eV": -4.7, "upper_mark_eV": -0.5}}, "shares_within_0.3_eV_of_the_valence_band_top_percent": {"Se 4p": 77, "Mn 3d": 17, "In 5p": 2, "Al 3p": 1, "the rest": 4}, "shares_within_0.3_eV_of_the_conduction_band_bottom_percent": {"In 5s": 27, "Se 4p": 23, "Mn 3d": 23, "In 5p": 1, "Al 3p": 1, "the rest": 25}, "shares_of_the_highest_filled_state_percent": {"Se 4p": 77, "Mn 3d": 17, "In 5p": 2, "the rest": 4}, "shares_of_the_lowest_empty_state_percent": {"In 5s": 29, "Se 4p": 22, "Mn 3d": 13, "the rest": 35}}, "ground_state": {"method": "r²SCAN+rVV10", "program": "our DFT code", "energy_above_hull_meV_per_atom": 0, "magnetic_order": "antiferromagnetic"}, "notes_on_the_results": {"notes": ["Part of In 5p lies far down, among the s bands, which pull its lower mark down to −12.5 eV, and can pull its centre too, which comes out at −5.03 eV, so neither is given as a value.", "Part of Al 3p lies far down, among the s bands, which pull its lower mark down to −12.6 eV, and can pull its centre too, which comes out at −5.73 eV, so neither is given as a value.", "Energies are from the valence-band top, and states are counted down to −12 eV, or −17 for In 5s, In 5p, Al 3p and Se 4p. A shell may have gaps between its marks, so its centre is a mean and needn't be a level. Weight in a distant band can pull a mark far out, and the centre too."]}, "run_times": {"this_property": ["Our DFT code, r²SCAN+rVV10 single point with density of states (14 atoms, 60 k-points, 594-point k-mesh for the density of states, spin-polarised): 4.0 min on 16 vCPUs (AMD EPYC)."]}}